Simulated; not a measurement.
{"formula": "AlSb", "crystal": "AlSb", "space_group": "F-43m", "property": "how much a point defect lowers the lattice thermal conductivity", "of": {"defect": "Zn between the atoms", "charge": 0, "unpaired_electrons": 0, "masses_amu": {"Zn": 65.4}, "1e20_per_cm3_as_percent_of_the_atoms": 0.3}, "series": ["Defects between the atoms in AlSb, at a charge of 0, as scatterers of heat", "Zn between the atoms in AlSb, at each charge, as a scatterer of heat", "Zn between the atoms in different crystals, at a charge of 0, as a scatterer of heat"], "method": {"programs": "VASP 6.6.1 for the forces, phono3py 4.13 for three-phonon scattering and the Boltzmann equation, FourPhonon 1.3 for four-phonon scattering, and our own scripts for the sum over the three lowest branches, isotope scattering (by Tamura's formula), relaxations, force constants and T-matrix", "steps": ["The defect's spin and starting structure were taken from a separate search of ours in VASP, among several structures. By that search's energies in r²SCAN+rVV10, set against HSE06's band edges, this is its stable charge for Fermi levels from 0.61 to 1.76 eV above the valence-band top, in a gap of 1.76 eV.", "It was relaxed in r²SCAN in supercells of 64 and 216 sites, and from r²SCAN's structure in HSE06 and in PBEsol in 64, each at that method's own lattice constants. Since one k-point can distort a defect in the small supercell, r²SCAN relaxed it there with 4 symmetric ones, and the force that one alone then leaves was taken out of the other two methods' relaxations. Its distances and stretching constants are given for the large supercell in r²SCAN, and for the small one in the other two.", "In each of those, force constants were calculated for the guest and its first neighbours, and for any far-moved or spin-bearing atoms and their neighbours, by moves of ±0.02 Å, with symmetry used for equivalent atoms. HSE06 and PBEsol take the change from the small supercell to the large one from r²SCAN. Further out, to about 12 Å, the change in the force constants comes from the defect's strain and the pure crystal's third-order constants.", "Each phonon's rate of scattering is the T-matrix's, which holds to all orders for one defect in an endless crystal (after Mingo and others, 2010). It's averaged over the defect's orientations, multiplied by the concentration, and added to the phonon's other rates. A rate that is given for a frequency is a weighted mean over the phonons within about 12% of it, each scaled to it as the fourth power (or within about 20% and as the square, for the pure crystal's). So near a sharp resonance it can be far from the rate at that very frequency. Mass and bonds interfere, so their separate parts don't add up to the whole. A resonance here is a frequency at which one scattering channel's phase shift rises through an odd multiple of π/2, where that channel scatters as strongly as it can. It may be sharp or very broad, and is counted only if the shift goes on by at least 0.1π before it falls back. The shifts are found with the crystal's spectrum smoothed over about 0.2% of its highest frequency, so a resonance that needs a sharper feature of that spectrum, such as a flat band's edge, isn't counted. In 200 tests on coarser grids of frequencies and wavevectors, 96% gave the same result within 3%. In the others the lowest resonance moved by up to 60%, or was found on only one grid.", "The pure crystal was relaxed in each method, at 0 K and with no thermal expansion. HSE06's was relaxed in r²SCAN with the hybrid's change in the forces and stress added, as found in a supercell of 64 atoms.", "Its harmonic force constants come from moving each atom by ±0.02 Å, in r²SCAN in a supercell of 216 atoms. HSE06's and PBEsol's are those, plus the method's own difference from r²SCAN in 64 atoms. Each supercell has one k-point, away from Γ, and a cutoff of 420 eV. The dipoles' long-range part has VASP's Born charges in PBEsol, and the electronic permittivity in r²SCAN from our DFT code. It's multiplied by 1.05 in HSE06 and 0.91 in PBEsol, as fitted to their distant force constants.", "Its third- and fourth-order constants were fitted to the forces in small, randomly shaken supercells, in r²SCAN and in PBEsol. HSE06 has no fit of its own. It takes r²SCAN's, with the third order multiplied by 1.04, the ratio of the two methods' cubic forces in one shaken supercell.", "The conductivity is the lattice's alone, with three-phonon, four-phonon and natural isotope scattering, and is a mean over directions unless one is named. Relaxation times were summed over a mesh of 29,791 wavevectors, except in the three lowest branches, which our own script summed over 6,000 distinct ones that crowd towards Γ. There the three- and four-phonon rates are interpolated, with the three-phonon ones near Γ calculated on meshes two and four times as fine. For longer waves than were calculated, both are taken to fall as the square of the frequency. What the full solution of the Boltzmann equation adds to the relaxation times' result was taken from a mesh of 9,261 wavevectors, and the tunnelling between branches was added."], "known_error": "This method missed our pass mark against measurements at 300 K. For 11 impurities that give few free carriers, r²SCAN's added thermal resistivity is typically off by a factor of 1.6, either way, where the mark was 1.5. The worst three are off by 2.5 to 3, and the conductivity itself typically by 22%. Of 21 pairs of their samples that differ clearly, 15 are in the right order. A twelfth impurity gave no result. No interstitial is in that check. The change in the force constants is cut off beyond the nearest atoms, in every method alike. Against r²SCAN's own forces for a frozen sound wave, on ten dopants, that put the bonds' part of the scattering off by about 10% in the middle of the acoustic band, and by a typical factor of 1.5 (2.7 at worst) at the lowest frequencies tested, either way. Against published calculations of 12 defects, r²SCAN's added resistivity is within 40% for nine. For three shallow dopants it's about two to four times smaller than theirs, which we haven't explained."}, "results": {"r²SCAN": {"mean_conductivity_at_300_K_W_per_m_K": {"pure": 62.6, "1e17 per cm³": 62.4, "1e18 per cm³": 60.8, "1e19 per cm³": 50.2, "1e20 per cm³": 25.4, "1e21 per cm³": 8.96}, "defects_per_cm3_that_lower_it_by": {"a tenth": 4.1e+18, "half": 5.8e+19}, "with_1e20_defects_per_cm3": {"fall_at_300_K_percent": 59, "added_thermal_resistivity_at_300_K_m_K_per_kW": 23, "conductivity_at_300_K_with_part_of_the_scattering_W_per_m_K": {"the change of the bonds alone, as if the guest had no mass": 28.4}, "other_conductivities_W_per_m_K": {"at 200 K": {"pure": 104, "with_defects": 34.0}, "at 400 K": {"pure": 42.9, "with_defects": 20.4}, "at 600 K": {"pure": 25.1, "with_defects": 14.6}, "with boundaries that limit free paths to 20 nm, at 300 K": {"pure": 6.33, "with_defects": 4.63}, "with boundaries that limit free paths to 100 nm, at 300 K": {"pure": 17.9, "with_defects": 9.64}, "with boundaries that limit free paths to 1000 nm, at 300 K": {"pure": 42.6, "with_defects": 16.9}}, "below_which_half_of_the_heat_is_carried_by_relaxation_times_at_300_K": {"frequency_THz": {"pure": 1.9}, "free_path_nm": {"pure": 350}}, "mean_scattering_rates_of_phonons_at_300_K_per_ns": {"0.5 THz": {"by_the_defects": 0.11, "by_their_bonds_alone": 0.082, "in_the_pure_crystal": 1.5}, "1 THz": {"by_the_defects": 3.7, "by_their_bonds_alone": 2.1, "in_the_pure_crystal": 2.8}, "1.5 THz": {"by_the_defects": 120, "by_their_bonds_alone": 66, "in_the_pure_crystal": 8.6}, "2 THz": {"by_the_defects": 67, "by_their_bonds_alone": 59, "in_the_pure_crystal": 19}, "3 THz": {"by_the_defects": 31, "by_their_bonds_alone": 26, "in_the_pure_crystal": 14}}}, "lowest_resonance": {"frequency_THz": 3.3}, "the_guest's_neighbours": [{"to": "4 Al", "distance_Å": 2.7, "stretching_constant_eV_per_Å2": 1.8}, {"to": "6 Sb", "distance_Å": 3.14, "stretching_constant_eV_per_Å2": 0.9}], "principal_stiffnesses_against_moving_that_atom_alone_eV_per_Å2": {"Zn": [3.3, 3.3, 3.3]}}, "PBEsol": {"mean_conductivity_at_300_K_W_per_m_K": {"pure": 40.7, "1e17 per cm³": 40.6, "1e18 per cm³": 39.9, "1e19 per cm³": 35.0, "1e20 per cm³": 20.7, "1e21 per cm³": 8.2}, "defects_per_cm3_that_lower_it_by": {"a tenth": 6.5e+18, "half": 1.1e+20}, "with_1e20_defects_per_cm3": {"fall_at_300_K_percent": 49, "added_thermal_resistivity_at_300_K_m_K_per_kW": 24, "conductivity_at_300_K_with_part_of_the_scattering_W_per_m_K": {"the change of the bonds alone, as if the guest had no mass": 23.3}, "other_conductivities_W_per_m_K": {"at 200 K": {"pure": 68.7, "with_defects": 28.7}, "at 400 K": {"pure": 28.0, "with_defects": 16.2}, "at 600 K": {"pure": 16.6, "with_defects": 11.3}, "with boundaries that limit free paths to 20 nm, at 300 K": {"pure": 5.02, "with_defects": 3.86}, "with boundaries that limit free paths to 100 nm, at 300 K": {"pure": 12.2, "with_defects": 7.51}, "with boundaries that limit free paths to 1000 nm, at 300 K": {"pure": 25.9, "with_defects": 13.1}}, "below_which_half_of_the_heat_is_carried_by_relaxation_times_at_300_K": {"frequency_THz": {"pure": 1.3}, "free_path_nm": {"pure": 400}}, "mean_scattering_rates_of_phonons_at_300_K_per_ns": {"0.5 THz": {"by_the_defects": 0.13, "by_their_bonds_alone": 0.098, "in_the_pure_crystal": 1.7}, "1 THz": {"by_the_defects": 5.3, "by_their_bonds_alone": 2.9, "in_the_pure_crystal": 3.1}, "1.5 THz": {"by_the_defects": 84, "by_their_bonds_alone": 66, "in_the_pure_crystal": 17}, "2 THz": {"by_the_defects": 50, "by_their_bonds_alone": 46, "in_the_pure_crystal": 35}, "3 THz": {"by_the_defects": 23, "by_their_bonds_alone": 11, "in_the_pure_crystal": 35}}}, "lowest_resonance": {"frequency_THz": 3.2}, "the_guest's_neighbours": [{"to": "4 Al", "distance_Å": 2.7, "stretching_constant_eV_per_Å2": 1.8}, {"to": "6 Sb", "distance_Å": 3.13, "stretching_constant_eV_per_Å2": 0.9}], "principal_stiffnesses_against_moving_that_atom_alone_eV_per_Å2": {"Zn": [3.2, 3.2, 3.3]}}}, "structure": {"host": {"cell_in_Å": {"r²SCAN": {"a": 6.184}, "PBEsol": {"a": 6.169}}, "sites_in_r²SCAN": [["Al", "4a", 0.0, 0.0, 0.0], ["Sb", "4c", 0.25, 0.25, 0.25]], "starting_structure": "a measured one from the Crystallography Open Database"}, "the_guest's_place_in_r²SCAN_as_fractions_of_the_cell": [0.251, 0.251, 0.749], "nearby_atoms_in_r²SCAN_in_Å_from_the_guest_with_x_along_a_and_y_in_the_plane_of_a_and_b": [["Zn", 0.0, 0.0, 0.0], ["Al", -1.56, -1.55, 1.56], ["Al", 1.55, 1.55, 1.56], ["Al", -1.56, 1.55, -1.56], ["Al", 1.56, -1.56, -1.55], ["Sb", -0.01, 3.14, 0.0], ["Sb", 0.0, -3.14, 0.0], ["Sb", 3.14, 0.0, 0.01], ["Sb", -0.01, -0.01, -3.14], ["Sb", 0.0, 0.0, 3.15], ["Sb", -3.15, -0.01, 0.0]]}, "notes": {"on all the methods": ["These values are for this defect alone, spread at random, with no clusters or precipitates. The higher concentrations may be far more than the crystal can dissolve.", "In r²SCAN the defect has less symmetry in the small supercell than in the large one. So where HSE06 and PBEsol split neighbours or stiffnesses that are alike in r²SCAN, that's probably their small supercell's doing.", "Spin–orbit coupling is left out.", "In r²SCAN, the added resistivity at 1e20 per cm³ changes by 0.91% without the finest mesh of wavevectors, by relaxation times.", "The pure crystal's own force constants and scattering rates were calculated once beforehand, in 218 core-hours, which the runs below leave out."]}, "run_times": ["r²SCAN relaxation in VASP, 7 runs (65 to 217 atoms): 899 to 1,858 s each on 32 vCPUs (AMD EPYC, Intel Xeon).", "r²SCAN relaxation in VASP (65 atoms): 202 s on 16 vCPUs (Intel Xeon).", "r²SCAN force constants in VASP (65 atoms): 870 s on 16 vCPUs (AMD EPYC).", "the change in the force constants, and the supercell's stability, 4 runs: 1 to 2 s each on 4 vCPUs (AMD EPYC, Intel Xeon).", "r²SCAN force constants in VASP, 3 runs (217 atoms): 1,757 to 2,681 s each on 32 vCPUs (AMD EPYC, Intel Xeon).", "the T-matrix, and the Boltzmann equation in phono3py, 3 runs: 367 to 387 s each on 16 vCPUs (AMD EPYC).", "the scattering's phase shifts, for any resonances, 3 runs: 71 to 74 s each on 16 vCPUs (AMD EPYC, Intel Xeon).", "HSE06 relaxation in VASP (65 atoms): 715 s on 16 vCPUs (AMD EPYC).", "HSE06 force constants in VASP (65 atoms): 1,627 s on 16 vCPUs (Intel Xeon).", "PBEsol relaxation in VASP (65 atoms): 112 s on 16 vCPUs (AMD EPYC).", "PBEsol force constants in VASP (65 atoms): 707 s on 16 vCPUs (Intel Xeon)."]}